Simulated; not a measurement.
{"material": "amorphous Ba₀.₇Sc₀.₃O₁.₁₅ on GaAs", "family": "amorphous insulators on silicon, germanium and other cubic channels", "design": {"channel": "GaAs", "host": "Ba", "guest": "Sc", "share": 0.3, "nitrogen": 0}, "what": "one cell of amorphous Ba₀.₇Sc₀.₃O₁.₁₅", "formula": "Ba32Sc14O53", "method": "Quenched from the melt with the learned potential PET-MAD, which also gave the vibrations, and relaxed with its cell in r²SCAN (our DFT code). The gap with vibrations is from one snapshot, so its difference from the gap at rest is noisy. A gap is at Γ. It passes over one filled level for every 20 anions, and up to as many empty ones that are spread over fewer than ten atoms. Our DFT code is version 0.2.0, and VASP is version 6.6.1, in our patched build r10. PET-MAD gives forces in two ways, as the gradient of its energy and by a quicker direct prediction, which needn't agree with it. This cell was quenched with the gradient, and the glasses in the method's own check against measurements with the direct forces. The optical permittivity is from r²SCAN in VASP.", "check_against_measurements": {"summary": "This method failed its check, against internal photoemission from one group on 12 channels and photoemission from seven groups on silicon. Between channels, a change in the insulator's conduction edge over the channel's valence edge was 0.68 eV off (root mean square), where 0.5 was allowed and predicting no change gives 0.70. A change of insulator was 0.69 eV off for electrons, against 0.64, and 0.87 for holes, against 0.92. Without silica, both were about twice as far off as predicting no change. Against internal photoemission, the conduction edges of insulators other than silica lay 0.5 eV too low on silicon, on average, and 0.5 eV too high on germanium. Barriers for holes were 0.7 eV too high on average, and Al₂O₃'s and HfO₂'s on silicon 0.9 to 2.3 eV too high. Nine of the alloy channels weren't compared, SiGe among them. The channel's gap, which the barrier for electrons subtracts, is unchecked, as are the density, the permittivity and the bonds.", "properties": {}}, "caveats": ["By our own rule, a cell is partly crystallised if its cations' strongest Bragg peak is over half a perfect crystal's. Glassy ones have 0.15 to 0.4 of it, and some lie between.", "The hybrid's gaps of these glasses can miss those of real films by about 2 eV either way. Silica's is 9.9 eV against a measured 8.9 (Afanas'ev and Stesmans, 2000)."], "quench_ps": 14.1, "partly_crystallised": false, "density_g_cm3": 4.686, "optical_permittivity_zz": 3.481, "gap_ev": {"r2scan": 2.695, "hse06": 3.571, "dielectric_dependent_pbe0": 4.585, "dielectric_dependent_pbe0_with_vibrations": 4.29}, "cations": {"Ba": {"anions_around": 5.344, "median_bond_angstrom": 2.707}, "Sc": {"anions_around": 4.286, "median_bond_angstrom": 2.002}}, "largest_force_left_ev_angstrom": 0.04, "structure_from_learned_potential": {"lattice_angstrom": [[12.817, 0.0, 0.0], [0.0, 12.817, 0.0], [0.0, 0.0, 12.817]], "sites_fractional": [["O", 0.7909, 0.6454, 0.7412], ["Ba", 0.897, 0.2559, 0.0376], ["Ba", 0.192, 0.6379, 0.326], ["Ba", 0.7078, 0.6933, 0.9751], ["Sc", 0.9238, 0.7668, 0.4253], ["O", 0.1391, 0.0852, 0.3654], ["Sc", 0.388, 0.8294, 0.3855], ["Ba", 0.2342, 0.9179, 0.0903], ["Ba", 0.3655, 0.5626, 0.0877], ["Sc", 0.6977, 0.1775, 0.3068], ["O", 0.9797, 0.8985, 0.3592], ["O", 0.8159, 0.8157, 0.5208], ["Ba", 0.7784, 0.9595, 0.0562], ["Ba", 0.6562, 0.4367, 0.0882], ["O", 0.8791, 0.2141, 0.8348], ["O", 0.0842, 0.5802, 0.1693], ["O", 0.9342, 0.6664, 0.9188], ["O", 0.5735, 0.2006, 0.4021], ["Ba", 0.9446, 0.1024, 0.278], ["O", 0.5759, 0.5507, 0.2524], ["Ba", 0.8752, 0.4814, 0.8471], ["Ba", 0.6345, 0.9556, 0.8202], ["O", 0.2274, 0.0091, 0.909], ["O", 0.3568, 0.195, 0.1774], ["O", 0.6813, 0.1151, 0.9367], ["Sc", 0.7223, 0.2237, 0.8332], ["O", 0.0078, 0.3983, 0.7243], ["Sc", 0.8812, 0.7547, 0.8034], ["O", 0.3302, 0.2567, 0.9063], ["Ba", 0.4948, 0.4252, 0.8678], ["O", 0.3257, 0.2544, 0.4558], ["O", 0.2183, 0.74, 0.6945], ["Ba", 0.5061, 0.7824, 0.1428], ["O", 0.0297, 0.4168, 0.9641], ["Sc", 0.4936, 0.6152, 0.3798], ["O", 0.1239, 0.9375, 0.559], ["O", 0.3351, 0.5488, 0.8522], ["Ba", 0.4356, 0.7353, 0.8805], ["Sc", 0.3377, 0.2912, 0.0579], ["Sc", 0.2658, 0.1343, 0.8318], ["O", 0.0726, 0.8444, 0.0235], ["Sc", 0.9913, 0.2468, 0.7357], ["Ba", 0.191, 0.4022, 0.8278], ["O", 0.584, 0.8545, 0.9736], ["Sc", 0.0961, 0.7956, 0.6242], ["O", 0.6866, 0.0549, 0.206], ["Ba", 0.4043, 0.0849, 0.3435], ["O", 0.6606, 0.1962, 0.6936], ["O", 0.4316, 0.7214, 0.4954], ["Ba", 0.7964, 0.2682, 0.5287], ["O", 0.6996, 0.3644, 0.894], ["O", 0.6329, 0.6903, 0.4027], ["Ba", 0.0219, 0.9934, 0.9046], ["O", 0.5445, 0.5907, 0.975], ["O", 0.0444, 0.7027, 0.5064], ["O", 0.3157, 0.7543, 0.0332], ["O", 0.3358, 0.1088, 0.6964], ["O", 0.7922, 0.5634, 0.1493], ["O", 0.4716, 0.9086, 0.2796], ["Ba", 0.3311, 0.9147, 0.6607], ["O", 0.1305, 0.1915, 0.7783], ["O", 0.8643, 0.4509, 0.4994], ["O", 0.0228, 0.3293, 0.186], ["O", 0.8572, 0.6576, 0.3421], ["O", 0.2394, 0.3992, 0.1061], ["Ba", 0.05, 0.4926, 0.5593], ["Ba", 0.587, 0.8194, 0.5636], ["Ba", 0.8918, 0.9983, 0.5618], ["Ba", 0.5, 0.166, 0.5873], ["O", 0.8265, 0.2627, 0.3238], ["Ba", 0.5536, 0.1382, 0.0813], ["Sc", 0.3037, 0.4042, 0.4888], ["O", 0.4326, 0.4878, 0.4543], ["Ba", 0.6846, 0.9111, 0.3373], ["O", 0.6339, 0.2708, 0.1941], ["Ba", 0.9483, 0.71, 0.1208], ["O", 0.3869, 0.6853, 0.2888], ["Ba", 0.1879, 0.2712, 0.285], ["Sc", 0.7165, 0.6468, 0.2619], ["O", 0.4617, 0.3762, 0.0578], ["Ba", 0.8975, 0.4469, 0.2999], ["O", 0.1831, 0.4448, 0.4013], ["Sc", 0.0888, 0.4402, 0.1012], ["O", 0.4385, 0.949, 0.4943], ["O", 0.9709, 0.1847, 0.5964], ["O", 0.4973, 0.8408, 0.7271], ["O", 0.8057, 0.87, 0.87], ["Ba", 0.7619, 0.6057, 0.5482], ["O", 0.9377, 0.0769, 0.0765], ["O", 0.0089, 0.824, 0.7452], ["O", 0.7822, 0.0686, 0.4198], ["Ba", 0.177, 0.1538, 0.5685], ["Ba", 0.1406, 0.7101, 0.899], ["Ba", 0.3529, 0.6064, 0.6504], ["O", 0.7171, 0.7785, 0.1788], ["Sc", 0.1251, 0.9375, 0.4022], ["O", 0.2378, 0.8497, 0.3497], ["O", 0.2506, 0.4392, 0.6276], ["Ba", 0.4907, 0.353, 0.2978]]}, "structure_after_r2scan": {"lattice_angstrom": [[12.792, -0.228, 0.064], [-0.228, 12.687, -0.105], [0.064, -0.105, 12.826]], "sites_fractional": [["O", 0.8834, 0.6258, 0.7062], ["Ba", 0.8624, 0.2344, 0.0833], ["Ba", 0.1913, 0.6496, 0.3389], ["Ba", 0.7063, 0.686, 0.0029], ["Sc", 0.9224, 0.7671, 0.4202], ["O", 0.1302, 0.074, 0.3661], ["Sc", 0.4088, 0.8444, 0.3806], ["Ba", 0.2564, 0.9234, 0.082], ["Ba", 0.3907, 0.5509, 0.1155], ["Sc", 0.7124, 0.189, 0.3197], ["O", 0.0029, 0.8599, 0.3218], ["O", 0.8175, 0.8396, 0.4996], ["Ba", 0.7724, 0.9566, 0.0596], ["Ba", 0.6586, 0.4246, 0.0907], ["O", 0.8946, 0.1733, 0.8607], ["O", 0.0876, 0.5974, 0.1822], ["O", 0.8856, 0.715, 0.9275], ["O", 0.6067, 0.2491, 0.4285], ["Ba", 0.9283, 0.0571, 0.2982], ["O", 0.5624, 0.55, 0.2516], ["Ba", 0.8969, 0.4958, 0.8684], ["Ba", 0.5987, 0.9615, 0.8228], ["O", 0.2436, 0.0151, 0.9081], ["O", 0.3228, 0.1652, 0.1583], ["O", 0.6809, 0.1116, 0.9599], ["Sc", 0.7418, 0.2034, 0.8492], ["O", 0.9998, 0.3849, 0.7461], ["Sc", 0.8662, 0.762, 0.7821], ["O", 0.3396, 0.262, 0.8992], ["Ba", 0.5058, 0.3992, 0.8689], ["O", 0.2959, 0.2652, 0.4128], ["O", 0.1961, 0.7418, 0.698], ["Ba", 0.503, 0.7965, 0.1353], ["O", 0.09, 0.5216, 0.9403], ["Sc", 0.4822, 0.6228, 0.3785], ["O", 0.1228, 0.941, 0.5634], ["O", 0.3797, 0.5241, 0.7959], ["Ba", 0.4442, 0.7024, 0.8736], ["Sc", 0.3312, 0.2808, 0.0558], ["Sc", 0.2804, 0.1345, 0.8202], ["O", 0.0865, 0.8523, 0.0319], ["Sc", 0.995, 0.2319, 0.7553], ["Ba", 0.2065, 0.405, 0.8116], ["O", 0.6039, 0.8591, 0.9806], ["Sc", 0.0779, 0.8066, 0.6335], ["O", 0.7125, 0.0585, 0.217], ["Ba", 0.3411, 0.0841, 0.334], ["O", 0.6903, 0.1461, 0.7111], ["O", 0.4266, 0.7305, 0.4917], ["Ba", 0.8125, 0.2625, 0.5381], ["O", 0.7239, 0.3533, 0.8956], ["O", 0.6287, 0.6781, 0.4149], ["Ba", 0.0377, 0.0077, 0.9199], ["O", 0.5445, 0.5672, 0.9838], ["O", 0.0454, 0.7194, 0.5023], ["O", 0.326, 0.7422, 0.0233], ["O", 0.3453, 0.1045, 0.6809], ["O", 0.7858, 0.567, 0.1548], ["O", 0.4651, 0.938, 0.2589], ["Ba", 0.3312, 0.9058, 0.6341], ["O", 0.1414, 0.1898, 0.7811], ["O", 0.866, 0.447, 0.4973], ["O", 0.0089, 0.3642, 0.1325], ["O", 0.8476, 0.6461, 0.3555], ["O", 0.24, 0.3974, 0.1051], ["Ba", 0.0301, 0.5088, 0.5886], ["Ba", 0.6004, 0.8051, 0.5817], ["Ba", 0.8491, 0.9954, 0.627], ["Ba", 0.5408, 0.1335, 0.5728], ["O", 0.8575, 0.2511, 0.3057], ["Ba", 0.5485, 0.1216, 0.1094], ["Sc", 0.2612, 0.4072, 0.4616], ["O", 0.3846, 0.5037, 0.4279], ["Ba", 0.6702, 0.9216, 0.355], ["O", 0.6394, 0.2654, 0.2046], ["Ba", 0.9593, 0.7359, 0.1369], ["O", 0.3939, 0.7061, 0.2845], ["Ba", 0.1427, 0.2696, 0.2567], ["Sc", 0.7097, 0.6444, 0.2705], ["O", 0.4638, 0.3529, 0.0761], ["Ba", 0.9216, 0.4589, 0.2995], ["O", 0.1366, 0.4472, 0.3838], ["Sc", 0.1054, 0.4756, 0.0851], ["O", 0.4886, 0.95, 0.4851], ["O", 0.9706, 0.1708, 0.6159], ["O", 0.4753, 0.8276, 0.7267], ["O", 0.7422, 0.8452, 0.7474], ["Ba", 0.7664, 0.595, 0.5426], ["O", 0.9434, 0.0667, 0.0995], ["O", 0.985, 0.8614, 0.7467], ["O", 0.7601, 0.0825, 0.4408], ["Ba", 0.1677, 0.1547, 0.5678], ["Ba", 0.1433, 0.7164, 0.9034], ["Ba", 0.3338, 0.6083, 0.6278], ["O", 0.71, 0.7811, 0.1944], ["Sc", 0.1216, 0.9263, 0.4083], ["O", 0.2613, 0.8798, 0.3776], ["O", 0.2199, 0.433, 0.6071], ["Ba", 0.4915, 0.351, 0.315]]}, "run_times": ["r²SCAN and HSE06 on the channel's crystal in our DFT code (8 atoms): 46 s on 16 vCPUs (Intel Xeon).", "melt and quench of the insulator on the channel with PET-MAD, 10 runs (216 atoms): 477 to 1,431 s each on 16 vCPUs (AMD EPYC, Intel Xeon).", "r²SCAN relaxation of the stack in our DFT code, 10 runs (216 atoms): 334 to 877 s each on 16 vCPUs (AMD EPYC, Intel Xeon).", "melt, quench and vibrations of the glass with PET-MAD, on its energy's gradient, 6 runs (99 atoms): 2,671 to 3,011 s each on 4 vCPUs (AMD EPYC).", "r²SCAN relaxation of the glass in our DFT code, 6 runs (99 atoms): 139 to 672 s each on 16 vCPUs (AMD EPYC, Intel Xeon).", "levels of the glass in our DFT code, once with HSE06 and twice with dielectric-dependent PBE0, 6 runs (99 atoms): 360 to 432 s each on 16 vCPUs (AMD EPYC)."]}